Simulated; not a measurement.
{"formula": "Pd8Si", "space_group": "I4/mmm", "property": "Bader charges", "method": {"name": "r²SCAN, with Bader's analysis of the density", "program": "our DFT code", "known_error": "In our tests on over 100 crystals, our DFT code's and VASP's mean charges of an element differed by 0.01 e in the median, and by about 0.3 e at most, in perchlorates, where our DFT code's match a calculation with all the electrons."}, "notes": ["A Bader charge is not an oxidation state: in a salt it's usually smaller, and in an alloy it also counts how the atoms share the space.", "Our own script averages the atoms' charges, and gives any maximum of the density on a bond between two like atoms of a non-metal or metalloid to those atoms.", "Electrons between the atoms, as in an electride, count as an atom's unless the density has a maximum there."], "structure": {"cell": {"a": 8.187, "c": 3.903}, "sites": [["Pd", "8h", 0.3378, 0.3378, 0], ["Pd", "8i", 0.3278, 0, 0], ["Si", "2a", 0, 0, 0]], "relaxed_in": "r²SCAN", "starting_structure": "a calculated one from the Alexandria database"}, "values": {"mean_charges_e": {"Pd": -0.09, "Si": 0.68}, "mean_basin_volumes_Å3": {"Pd": 14.9, "Si": 12.0}}, "ground_state": {"method": "r²SCAN", "program": "our DFT code", "energy_above_hull_meV_per_atom": 83, "magnetic_order": "none"}, "run_times": {"this_property": ["Our DFT code, r²SCAN single point with Bader charges (9 atoms, 648 k-points): 19 s on 4 vCPUs (AMD EPYC)."]}}